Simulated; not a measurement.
{"formula": "ZrPt2In7", "space_group": "I4/mmm", "property": "orbital make-up of the electronic states", "method": {"name": "r²SCAN, with Löwdin's projections of the states", "program": "our DFT code", "known_error": "In our tests on 61 crystals, our DFT code and VASP agreed within 0.05 eV on a centre and 1 point on a share nine times in ten, but another choice of orbitals often changes a share by 10 to 60% of itself, and typically moves a centre by 0.1 eV, or by 0.3 for an early metal's d and 0.7 for a metal's p."}, "notes": ["Our DFT code projects the states on free atoms' orbitals, made orthogonal by Löwdin's method, and our own script averages over energy, so counts and shares are approximate.", "A shell's centre is the mean energy of the middle 80% of its filled states, over all its element's atoms, and its marks are the means around their 10% and 90% points. Its count includes its share of the bonds, so a formally empty shell has one too.", "Energies are from the Fermi level, and states are counted down to −12 eV, or −17 for Zr 4d, In 5s and In 5p. A shell may have gaps between its marks, so its centre is a mean and needn't be a level. Weight in a distant band can pull a mark far out, and the centre too.", "Densities of states are of both spins, and are converged to about 5%, except beside narrow peaks and in dips. Those at the Fermi level are averaged over about 0.1 eV, so beside a steep edge they take in its tail.", "The rest of the states lies in shells that aren't named, such as most elements' outer s, or in no orbital, as between the atoms. Most metals' empty p shells aren't projected on, so their neighbours' counts and shares take in part of that weight.", "These states are calculated without spin–orbit coupling, which would split In 5p and Pt 5d."], "values": {"filled_shells": {"Zr 4d": {"electrons_per_atom": 3.3, "centre_eV": -2.26, "lower_mark_eV": -5.8, "upper_mark_eV": -0.5}, "Pt 5d": {"electrons_per_atom": 9.0, "centre_eV": -3.81, "lower_mark_eV": -5.3, "upper_mark_eV": -2.3}, "In 5s": {"electrons_per_atom": 1.1, "centre_eV": -6.23, "lower_mark_eV": -9.3, "upper_mark_eV": -2.1}, "In 5p": {"electrons_per_atom": 2.0, "centre_eV": -3.84, "lower_mark_eV": -8.0, "upper_mark_eV": -0.9}}, "states_at_the_fermi_level_per_eV_per_atom": 0.29, "mean_states_per_eV_per_atom_in_ranges_from_the_fermi_level": {"−1.5 to 0 eV": 0.37, "−0.3 to 0 eV": 0.27, "0 to 0.3 eV": 0.35, "0 to 1.5 eV": 0.49}, "shares_at_the_fermi_level_percent": {"In 5p": 44, "Zr 4d": 27, "In 5s": 14, "Pt 5d": 8, "the rest": 6}, "states_at_the_fermi_level_per_eV_per_atom_of_its_element": {"Zr 4d": 0.78, "Pt 5d": 0.12, "In 5s": 0.058, "In 5p": 0.18}}, "structure": {"cell": {"a": 4.545, "c": 21.33}, "sites": [["Zr", "2a", 0, 0, 0], ["Pt", "4e", 0, 0, 0.1728], ["In", "2b", 0, 0, 0.5], ["In", "4d", 0, 0.5, 0.25], ["In", "8g", 0, 0.5, 0.1029]], "relaxed_in": "r²SCAN", "starting_structure": "a calculated one, made by putting other elements into a structure from the Materials Project or the Crystallography Open Database and relaxing it with the learned potential PET-OMat"}, "ground_state": {"method": "r²SCAN", "program": "our DFT code", "energy_above_hull_meV_per_atom": 18, "magnetic_order": "none"}, "notes_on_the_results": {"notes": ["Within 1.5 eV of the Fermi level the density of states, per eV and atom and averaged over about 0.1 eV, is highest (0.67) at +1.15 eV. Within 1.5 eV of the Fermi level it is lowest (0.25) at −0.30 eV."]}, "run_times": {"this_property": ["Our DFT code, r²SCAN single point with density of states (10 atoms, 8×8×8 k-mesh, 15×15×15 k-mesh for the density of states): 35 s on 16 vCPUs (AMD EPYC)."]}}